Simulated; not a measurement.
{"formula": "CaAgBi", "space_group": "P6_3mc", "property": "dielectric response", "method": {"name": "r²SCAN perturbation theory for the field, and r²SCAN+rVV10 finite displacements for the vibrations, at 0 K", "program": "dft", "known_error": "In our tests against measurements, in r²SCAN, electronic permittivities were typically 5% off (81 crystals)."}, "caution": "Some of these results are doubtful; see the notes after them.", "values": {"static_permittivity": null, "electronic_permittivity": null, "ionic_permittivity": null, "refractive_index": null, "principal_refractive_indices": null, "birefringence": null, "reflectance_below_the_gap": null, "electronic_polarisability_Å3_per_formula_unit": null, "static_permittivity_tensor": null, "electronic_permittivity_tensor": null, "born_charges_e": null, "infrared_active_frequencies_cm-1": null, "permittivity_that_each_adds": null, "other_optical_frequencies_cm-1": null, "highest_polar_longitudinal_frequency_cm-1": null}, "structure": {"cell": {"a": 4.826, "c": 7.762}, "sites": [["Ca", "2a", 0, 0, 0], ["Ag", "2b", "1/3", "2/3", 0.1833], ["Bi", "2b", "1/3", "2/3", 0.7842]], "relaxed_in": "r²SCAN+rVV10", "starting_structure": "a calculated one from the Materials Project"}, "ground_state": {"method": "r²SCAN+rVV10", "program": "dft", "energy_above_hull_meV_per_atom": 0, "magnetic_order": "none"}, "notes_on_the_results": {"notes": ["The numbers that follow are only as calculated, and are too unsure to count as results. In r²SCAN+rVV10 the gap is only 0.10 eV, which is too small for us to rely on the response to a field. The response to a field didn't converge with the k-points. The DFT code puts the error of ε∞ at 4.1.", "Electronic permittivity ε∞, with the ions held: 22.48 in the plane of a and b and 22.95 along c, with a mean of 22.64. Well below the gap and above the vibrations, the mean gives a refractive index of 4.758, and the birefringence is 0.050, with the higher index for a field along c.", "Born charges in e, as means over directions: Ca +2.25 (principal values +1.98, +2.39 and +2.39), Ag +1.03 (principal values +0.92, +0.92 and +1.25), Bi −3.29.", "Static permittivity, with the ions free and the cell held: 28.4 in the plane of a and b and 31.1 along c, with a mean of 29.3. Of the 6.69 that the ions add to the mean permittivity, 2.76 comes from the vibration at 157 cm⁻¹ (kinetic energy 89% Ca), 1.52 from that at 132 cm⁻¹ (88% Ca and 11% Bi) and 1.21 from that at 79 cm⁻¹ (69% Ag and 30% Bi). The polar vibrations' mean frequency, weighted by what each adds and taken over inverse squares, is 119 cm⁻¹.", "Optical vibrations at Γ, without the longitudinal shift, in cm⁻¹: 58 (×2), 71, 79*, 87, 105 (×2), 120* (×2), 132*, 157* (×2), 157 (×2), 209. Those marked * are infrared-active. The lowest optical vibration's kinetic energy is 59% Bi and 40% Ag, and the highest one's 100% Ca. With the field that a long polar wave brings, the polar vibrations reach 172 cm⁻¹ at most, so the highest frequency is still the 209 of one that isn't polar.", "Spin–orbit coupling closes the gap in r²SCAN+rVV10, so these values, which leave it out, may be far off.", "The remaining notes are on the crystal's structure and ground state.", "In r²SCAN+rVV10, a gap as narrow as this crystal's is often half the real one, or less."]}, "run_times": {"this_property": ["r²SCAN+rVV10 finite-difference Γ-point phonons with their ground state (6 atoms, 320 k-points): 43 s on 16 vCPUs (AMD EPYC).", "r²SCAN DFPT permittivity and Born charges with their ground state, 2 runs (6 atoms): 1.7 min (320 k-points, 2,560-point k-mesh for the field's response in a reduced basis) and 5.0 min (1,152 k-points, 4,800-point k-mesh for the field's response in a reduced basis) on 16 vCPUs (AMD EPYC).", "Together these used 2.0 vCPU-hours."]}}